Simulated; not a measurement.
{"formula": "CuS2O6F2", "space_group": "P-1", "property": "relaxed structure and formation energy", "method": {"name": "r²SCAN+rVV10", "program": "dft", "known_error": "On layered crystals in our tests, it missed measured formation enthalpies by 0.08 eV per atom and volumes by 1.9% on average. Its competing phases and elements may have used one too. Put on one zero, their energies agreed within 0.13 meV per atom in nine of ten, but about one magnetic run in fifty ended in another state."}, "notes": ["A learned potential took the relaxation's first steps, and DFT finished it. No distortion of lower symmetry was looked for, except any that an order of spins or orbitals brings, so the crystal may be unstable against one.", "The hull is built from a list of measured and predicted phases of these elements, in the same method. Most of those were relaxed by a learned potential and then loosely by DFT, which in a few left the potential's cell as it was.", "In our tests the cohesive energies of 22 transition metals missed by 0.4 eV per atom on average, and a compound carries its elements' errors in proportion.", "A label such as O1 counts that element's sites, in the structure's order.", "The formation energy is relative to fcc Cu, orthorhombic S₈, O₂ molecules and F₂ molecules.", "Its gap is called direct or indirect in the zone of the magnetic cell, which is twice as large as the crystal's primitive cell and folds its bands.", "Without a U, the gap in r²SCAN+rVV10 of a compound with moments on an open d shell can be several times too narrow.", "r²SCAN+rVV10 can choose the wrong magnetic order, or give one to a crystal that really has none."], "structure": {"cell": {"a": 4.749, "b": 4.929, "c": 6.752, "alpha": 92.41, "beta": 91.25, "gamma": 117.43}, "sites": [["Cu", "1a", 0, 0, 0], ["S", "2i", 0.34, 0.6754, 0.7682], ["O", "2i", 0.0607, 0.706, 0.8243], ["O", "2i", 0.3242, 0.3846, 0.8038], ["O", "2i", 0.3619, 0.0547, 0.1734], ["F", "2i", 0.3276, 0.6863, 0.5382]], "relaxed_in": "r²SCAN+rVV10", "before_relaxation": {"source": "a calculated one from the Alexandria database", "space_group": "P-3", "cell": {"a": 5.018, "c": 7.132}, "sites": [["Cu", "1a", 0, 0, 0], ["S", "2d", "1/3", "2/3", 0.2194], ["O", "6g", 0.069, 0.3689, 0.1721], ["F", "2d", "1/3", "2/3", 0.4417]]}}, "values": {"formation_energy_eV_per_atom": -1.476, "energy_above_hull_meV_per_atom": 0, "cohesive_energy_eV_per_atom": 4.13, "band_gap_eV": 1.28, "gap_is_direct": false, "least_direct_gap_eV": 1.3, "density_g_per_cm3": 3.1, "volume_Å3_per_atom": 12.73, "magnetic_order": "antiferromagnetic", "kind_of_order_is_decided_in_this_method": true, "net_moment_μB_per_formula_unit": 0.0, "dimensions_of_bonding": 2, "is_polar": false, "nearest_neighbours_Å": {"S–O": 1.43, "S–F": 1.56, "Cu–O": 1.96}, "neighbours": {"Cu": "6 O (4 at 1.96 and 2 at 2.31 Å) [CuO₆ octahedron, uneven bonds]", "S": "3 O (1 at 1.43 and 2 at 1.46 Å) and 1 F at 1.56 Å", "O1": "1 S at 1.46 Å and 1 Cu at 1.96 Å (S–O–Cu 133°)", "O2": "1 S at 1.43 Å and 1 Cu at 2.31 Å (S–O–Cu 131°)", "O3": "1 S at 1.46 Å and 1 Cu at 1.96 Å (S–O–Cu 132°)", "F": "1 S at 1.56 Å"}, "lowest_mixture_of_other_formulas": [{"formula": "CuSO4", "space_group": "Pnma", "share_of_atoms": 0.545, "formation_energy_eV_per_atom": -1.265, "structure_is_from": "the Materials Project"}, {"formula": "SO2F2", "space_group": "P4_12_12", "share_of_atoms": 0.455, "formation_energy_eV_per_atom": -1.669, "structure_is_from": "the Materials Project"}], "energy_above_that_mixture_meV_per_atom": -27}, "notes_on_the_results": {"notes": ["The crystal's relaxation began in space group P-3 with 11 atoms in the primitive cell, and didn't keep that symmetry.", "Through its 6 O, Cu shares corners with 6 S. Through its 3 O and 1 F, S shares corners with 3 Cu.", "The strongest bonds, judged by their lengths, form layers, and the shortest contact between those is F–F at 2.81 Å.", "No other structure of this formula was found to lie lower."]}, "run_times": {"relaxation_and_ground_state": ["The learned potential PET-MAD, first guess at the structure, which DFT may not use (11 atoms): 11 s on 4 vCPUs (AMD EPYC).", "r²SCAN+rVV10 single point, 3 runs (11 atoms): from 8 s (81 k-points, spin-polarised) to 10 s (144 k-points, spin-polarised, light settings) on 4 vCPUs (AMD EPYC), summing to 27 s.", "r²SCAN+rVV10 single point, 9 runs (spin-polarised): from 6 s (11 atoms, 192 k-points, light settings) to 15 s (11 atoms, 320 k-points) on 16 vCPUs (AMD EPYC), summing to 85 s.", "r²SCAN+rVV10 relaxation, 8 runs (spin-polarised): from 11 s (11 atoms, 648 k-points, 2 steps) to 54 s (22 atoms, 72 k-points, 16 steps) on 16 vCPUs (AMD EPYC), summing to 3.5 min.", "r²SCAN+rVV10 single point with band energies, 2 runs (22 atoms, 144 k-points, spin-polarised): 22 s (bands at 67 k-points) and 28 s (bands at 147 k-points) on 16 vCPUs (AMD EPYC).", "Together these used 95 vCPU-minutes."]}}